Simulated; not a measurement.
{"formula": "SrPdIn", "space_group": "Pnma", "property": "shifts of the vibrations at Γ with pressure", "method": {"name": "harmonic modes at Γ, from force constants by perturbation theory in r²SCAN, in cells with 2% less and more volume, with the shape and atoms relaxed", "program": "The DFT code, with our own scripts for the modes and their slopes", "known_error": "In our only test on a metal, Sb, the slope was nearly twice the measured one, while in 14 insulators without moments, half of 62 measured slopes, all under 10 cm⁻¹ per GPa, were met within 0.4."}, "notes": ["A Grüneisen parameter is −d ln ν/d ln V, and a slope is that times the frequency over the bulk modulus, both at zero pressure and 0 K.", "In our tests, two codes' Grüneisen parameters differed by up to 0.15 for lines above 170 cm⁻¹, and mostly by up to 0.4 for those from 90 to 150, and none under 90 was compared. For a line near 90 cm⁻¹ that pressure softens fast, they were −5.9 and −4.4.", "In our tests on 20 non-magnetic metals in r²SCAN, 1.5 times the k-points along each axis changed the highest line's Grüneisen parameter by 3% or less in 18, and by 10 and 14% in the other two.", "The k-points can move a metal's low modes far: in our tests a denser mesh raised one by half in one metal, and made a large imaginary one real in another."], "caution": "Some of these results are doubtful; see the notes after them.", "values": {"highest_mode_slope_cm-1_per_GPa": 4.4, "highest_mode_gruneisen_parameter": 1.7, "least_gruneisen_parameter_of_modes_from_50_cm-1": 1.4, "modes": [{"frequency_cm-1": 57, "symmetry": "Ag", "allowed_in": "Raman", "gruneisen_parameter": 1.4, "slope_cm-1_per_GPa": 1.4, "kinetic_energy_and_motion": "Pd 51%, In 32%, Sr 18%"}, {"frequency_cm-1": 66, "symmetry": "Ag", "allowed_in": "Raman", "gruneisen_parameter": 1.4, "slope_cm-1_per_GPa": 1.6, "kinetic_energy_and_motion": "Pd 52%, Sr 29%, In 19%"}, {"frequency_cm-1": 67, "symmetry": "B1u", "allowed_in": "infrared", "gruneisen_parameter": 1.4, "slope_cm-1_per_GPa": 1.7, "kinetic_energy_and_motion": "Pd 47%, In 43%"}, {"frequency_cm-1": 71, "symmetry": "B3g", "allowed_in": "Raman", "gruneisen_parameter": 1.8, "slope_cm-1_per_GPa": 2.3, "kinetic_energy_and_motion": "Pd 64%, In 36%"}, {"frequency_cm-1": 73, "symmetry": "Au", "allowed_in": "neither Raman nor infrared", "gruneisen_parameter": 1.4, "slope_cm-1_per_GPa": 1.7, "kinetic_energy_and_motion": "Pd 49%, In 41%"}, {"frequency_cm-1": 76, "symmetry": "B3u", "allowed_in": "infrared", "gruneisen_parameter": 2.3, "slope_cm-1_per_GPa": 3.0, "kinetic_energy_and_motion": "Sr 58%, In 41%"}, {"frequency_cm-1": 82, "symmetry": "B1g", "allowed_in": "Raman", "gruneisen_parameter": 1.7, "slope_cm-1_per_GPa": 2.4, "kinetic_energy_and_motion": "In 53%, Pd 28%, Sr 19%"}, {"frequency_cm-1": 84, "symmetry": "B2g", "allowed_in": "Raman", "gruneisen_parameter": 2.4, "slope_cm-1_per_GPa": 3.5, "kinetic_energy_and_motion": "In 38%, Pd 35%, Sr 27%"}, {"frequency_cm-1": 86, "symmetry": "B1g", "allowed_in": "Raman", "gruneisen_parameter": 1.4, "slope_cm-1_per_GPa": 2.1, "kinetic_energy_and_motion": "Pd 56%, Sr 41%"}, {"frequency_cm-1": 90, "symmetry": "B3u", "allowed_in": "infrared", "gruneisen_parameter": 2.2, "slope_cm-1_per_GPa": 3.4, "kinetic_energy_and_motion": "Pd 77%, Sr 17%"}, {"frequency_cm-1": 93, "symmetry": "Au", "allowed_in": "neither Raman nor infrared", "gruneisen_parameter": 1.6, "slope_cm-1_per_GPa": 2.5, "kinetic_energy_and_motion": "Sr 90%"}, {"frequency_cm-1": 94, "symmetry": "B2g", "allowed_in": "Raman", "gruneisen_parameter": 1.7, "slope_cm-1_per_GPa": 2.8, "kinetic_energy_and_motion": "Pd 53%, In 45%"}, {"frequency_cm-1": 100, "symmetry": "Ag", "allowed_in": "Raman", "gruneisen_parameter": 2.0, "slope_cm-1_per_GPa": 3.5, "kinetic_energy_and_motion": "Pd 52%, Sr 44%"}, {"frequency_cm-1": 100, "symmetry": "B2g", "allowed_in": "Raman", "gruneisen_parameter": 2.0, "slope_cm-1_per_GPa": 3.4, "kinetic_energy_and_motion": "Pd 67%, In 19%"}, {"frequency_cm-1": 103, "symmetry": "B1u", "allowed_in": "infrared", "gruneisen_parameter": 1.8, "slope_cm-1_per_GPa": 3.2, "kinetic_energy_and_motion": "In 39%, Pd 34%, Sr 27%"}, {"frequency_cm-1": 104, "symmetry": "B1u", "allowed_in": "infrared", "gruneisen_parameter": 2.5, "slope_cm-1_per_GPa": 4.5, "kinetic_energy_and_motion": "Pd 66%, Sr 23%"}, {"frequency_cm-1": 106, "symmetry": "Ag", "allowed_in": "Raman", "gruneisen_parameter": 1.5, "slope_cm-1_per_GPa": 2.7, "kinetic_energy_and_motion": "In 56%, Sr 41%"}, {"frequency_cm-1": 108, "symmetry": "B3g", "allowed_in": "Raman", "gruneisen_parameter": 1.7, "slope_cm-1_per_GPa": 3.2, "kinetic_energy_and_motion": "Sr 88%"}, {"frequency_cm-1": 109, "symmetry": "B2u", "allowed_in": "infrared", "gruneisen_parameter": 2.2, "slope_cm-1_per_GPa": 4.1, "kinetic_energy_and_motion": "Pd 60%, Sr 35%"}, {"frequency_cm-1": 110, "symmetry": "B3u", "allowed_in": "infrared", "gruneisen_parameter": 2.2, "slope_cm-1_per_GPa": 4.1, "kinetic_energy_and_motion": "Pd 65%, Sr 24%"}, {"frequency_cm-1": 111, "symmetry": "Au", "allowed_in": "neither Raman nor infrared", "gruneisen_parameter": 1.9, "slope_cm-1_per_GPa": 3.8, "kinetic_energy_and_motion": "In 56%, Pd 43%"}, {"frequency_cm-1": 115, "symmetry": "B2g", "allowed_in": "Raman", "gruneisen_parameter": 2.3, "slope_cm-1_per_GPa": 4.6, "kinetic_energy_and_motion": "In 46%, Pd 41%"}, {"frequency_cm-1": 118, "symmetry": "B3u", "allowed_in": "infrared", "gruneisen_parameter": 2.2, "slope_cm-1_per_GPa": 4.6, "kinetic_energy_and_motion": "In 48%, Sr 39%"}, {"frequency_cm-1": 119, "symmetry": "B2u", "allowed_in": "infrared", "gruneisen_parameter": 1.4, "slope_cm-1_per_GPa": 3.0, "kinetic_energy_and_motion": "In 58%, Sr 37%"}, {"frequency_cm-1": 123, "symmetry": "Ag", "allowed_in": "Raman", "gruneisen_parameter": 2.7, "slope_cm-1_per_GPa": 5.8, "kinetic_energy_and_motion": "In 59%, Pd 32%"}, {"frequency_cm-1": 126, "symmetry": "B3g", "allowed_in": "Raman", "gruneisen_parameter": 1.6, "slope_cm-1_per_GPa": 3.6, "kinetic_energy_and_motion": "In 56%, Pd 33%"}, {"frequency_cm-1": 128, "symmetry": "B2g", "allowed_in": "Raman", "gruneisen_parameter": 1.4, "slope_cm-1_per_GPa": 3.1, "kinetic_energy_and_motion": "Sr 77%, In 20%"}, {"frequency_cm-1": 131, "symmetry": "B1u", "allowed_in": "infrared", "gruneisen_parameter": 1.8, "slope_cm-1_per_GPa": 4.2, "kinetic_energy_and_motion": "Sr 84%, In 15%"}, {"frequency_cm-1": 138, "symmetry": "B3u", "allowed_in": "infrared", "gruneisen_parameter": 1.5, "slope_cm-1_per_GPa": 3.7, "kinetic_energy_and_motion": "In 57%, Sr 33%"}, {"frequency_cm-1": 138, "symmetry": "B1g", "allowed_in": "Raman", "gruneisen_parameter": 1.9, "slope_cm-1_per_GPa": 4.6, "kinetic_energy_and_motion": "In 45%, Sr 40%, Pd 15%"}, {"frequency_cm-1": 139, "symmetry": "B1u", "allowed_in": "infrared", "gruneisen_parameter": 2.0, "slope_cm-1_per_GPa": 4.8, "kinetic_energy_and_motion": "In 54%, Sr 28%, Pd 18%"}, {"frequency_cm-1": 144, "symmetry": "B2g", "allowed_in": "Raman", "gruneisen_parameter": 1.6, "slope_cm-1_per_GPa": 3.9, "kinetic_energy_and_motion": "Sr 67%, In 31%"}, {"frequency_cm-1": 146, "symmetry": "Ag", "allowed_in": "Raman", "gruneisen_parameter": 1.7, "slope_cm-1_per_GPa": 4.4, "kinetic_energy_and_motion": "Sr 60%, In 30%"}], "bulk_modulus_GPa": 58, "percent_change_of_axes_for_1_percent_of_volume": {"a": 0.39, "b": 0.31, "c": 0.3}}, "structure": {"cell": {"a": 7.65, "b": 4.538, "c": 8.61}, "sites": [["Sr", "4c", 0.0334, 0.25, 0.179], ["Pd", "4c", 0.2782, 0.25, 0.877], ["In", "4c", 0.144, 0.25, 0.5626]], "relaxed_in": "r²SCAN", "starting_structure": "a calculated one from the Materials Project"}, "ground_state": {"method": "r²SCAN", "program": "dft", "energy_above_hull_meV_per_atom": 0, "magnetic_order": "none"}, "notes_on_the_results": {"notes": ["If it's really a metal, free electrons largely hide the infrared lines.", "A separate calculation of its harmonic spectrum, by frozen waves, found no imaginary mode at its own wavevectors."]}, "run_times": {"this_property": ["r²SCAN relaxation in a fixed cell, 8 runs (12 atoms, 320 k-points): from 12 s (1 step) to 32 s (3 steps) on 16 vCPUs (AMD EPYC), summing to 3.0 min.", "r²SCAN DFPT Γ-point phonons with their ground state, 3 runs (12 atoms, 320 k-points): 20 to 24 min each on 16 vCPUs (AMD EPYC), summing to 66 min.", "Together these used 18 vCPU-hours."]}}